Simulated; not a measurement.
{"formula": "NpH3CPO5", "space_group": "P-1", "property": "magnetic ordering temperature, exchange couplings and magnons", "method": {"name": "r²SCAN+rVV10 fit to collinear orders' energies, with a classical Monte Carlo", "program": "The DFT code and UppASD 6.0.2", "known_error": "Our tests had too few crystals with such spins to give its error."}, "notes": ["These values belong to the calculated collinear order, which may well not be the real one, and another order would have others.", "The couplings are from the energies of collinear orders, with the relaxed crystal held. 22 runs were made, in cells of up to 44 atoms. The k-meshes have 18 to 36 points.", "The Curie–Weiss temperature is much rougher than an ordering temperature, and can have the wrong sign where couplings compete.", "With the same couplings, quantum spins S would have mean-field and Curie–Weiss temperatures (S + 1)/S times as large as these classical ones.", "The remaining notes are on the crystal's structure and ground state.", "A partly filled 5f shell has several states in r²SCAN, and a calculation can end in one that is up to 0.1 eV per atom above the lowest, with another gap and another ranking of the magnetic orders.", "The ground state's moments on neptunium are the spins alone, without the orbital moments that spin–orbit coupling brings. The real moments on neptunium, and their order, may be quite different, or they may vanish.", "r²SCAN puts the filled 5f levels of neptunium too high and the empty ones too low, so the real gap may be much wider than r²SCAN's, as it was by 1.5 to 2 eV in our tests of three dioxides.", "With spin–orbit coupling a gap in r²SCAN+rVV10 is usually too narrow, so it needn't be nearer the real one than the gap without.", "r²SCAN+rVV10 can choose the wrong magnetic order, or give one to a crystal that really has none."], "caution": "Some of these results are doubtful; see the notes after them.", "values": {"neel_temperature_K": null}, "structure": {"cell": {"a": 6.244, "b": 6.67, "c": 7.059, "alpha": 90.68, "beta": 100.65, "gamma": 97.5}, "sites": [["Np", "2i", 0.0222, 0.3541, 0.253], ["H", "2i", 0.4081, 0.0831, 0.6895], ["H", "2i", 0.4194, 0.1219, 0.9415], ["H", "2i", 0.4529, 0.3334, 0.7942], ["C", "2i", 0.3677, 0.1806, 0.7993], ["P", "2i", 0.0806, 0.1905, 0.7594], ["O", "2i", 0.014, 0.3168, 0.5809], ["O", "2i", 0.026, 0.32, 0.923], ["O", "2i", 0.0511, 0.0197, 0.2592], ["O", "2i", 0.2642, 0.7013, 0.7983], ["O", "2i", 0.308, 0.4112, 0.3048]], "relaxed_in": "r²SCAN+rVV10", "starting_structure": "a measured one from the Crystallography Open Database"}, "ground_state": {"method": "r²SCAN+rVV10", "program": "dft", "energy_above_hull_meV_per_atom": 210, "magnetic_order": "antiferromagnetic"}, "notes_on_the_results": {"notes": ["Because of the f moments of Np, none of the figures below is given as a value.", "They are fitted to E = −Σ J e·e over pairs of unit vectors, so a positive J favours parallel spins. There are 10 couplings, out to 7.8 Å, which take in those of longer bonds. Of the couplings, 1 is too small to tell from none, and taken as none. The fit has no separate term for one bond within that reach. The fit misses the energies by 0.00 meV per spin, where those energies span 0.71 meV per spin. The spins are Np 1.0 μB, by the orders' net moments. Spin–orbit coupling is left out, and the functional describes the f moments of Np badly, so what follows may be far from the truth.", "The chief couplings in meV, each with the first atom's number of such neighbours and how their spins lie: Np–Np −0.35 (1 at 4.05 Å, opposed), −0.28 (1 at 4.07 Å, opposed), −0.03 (1 at 5.83 Å, opposed), −0.03 (1 at 5.91 Å, opposed), −0.01 (2 at 6.24 Å, parallel), 0.00 (1 at 6.38 Å, opposed), +0.01 (2 at 6.67 Å, parallel), −0.04 (2 at 7.06 Å, parallel), 0.00 (1 at 7.78 Å, opposed).", "All of one atom's couplings add up to: Np +0.62 meV. In such a sum each counts as positive where it favours this order. In the model, parallel spins lie 0.70 meV per spin above this order, with the structure held.", "Cooled in UppASD, the model ends in another collinear order, 0.01 meV per spin below this order. That gain is 4.4% of the cooled state's energy. In that state the Np–Np pairs at 6.24 Å that are parallel in this order have a mean cosine of −1.00, and the Np–Np pairs at 6.38 Å that are opposed in this order have a mean cosine of +1.00.", "In a classical Monte Carlo (UppASD) the cooled state orders at 0.98 K, against 2.5 K in mean field. That state isn't the collinear order that was calculated. The Curie–Weiss temperature is −3.0 K."]}, "run_times": {"this_property": ["r²SCAN+rVV10 single point, 22 runs (spin-polarised): from 23 s (22 atoms, 36 k-points) to 65 s (44 atoms, 3×3×3 k-mesh) on 16 vCPUs (AMD EPYC), summing to 17 min.", "UppASD, classical Heisenberg Monte Carlo temperature scan with the model's ground state (2 spins and 12 couplings per cell, supercells of some thousands of spins): 27 s on 16 vCPUs (AMD EPYC).", "Together these used 4.8 vCPU-hours."]}}